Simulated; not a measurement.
{"material": "amorphous SiO₂/largely crystalline HfO₂ with an oxide layer of Sm, at 3.6×10¹⁴ cations/cm²", "family": "thinner and thicker dipole layers between amorphous silica and largely crystalline hafnia", "design": {"dopant": "Sm", "codopant": null, "share": 50, "cations": 4}, "added_cations_1e14_per_cm2": {"Sm": 3.63}, "method": "Learned potentials made this structure. NEP89 quenched the two films, and PET-MAD relaxed them, and then, with every mass set to 25 u, melted the middle of the stack at 5000 K, held it at 3200 K for 4.5 ps, cooled it to 1400 K in 9 ps and then to 100 K, and relaxed it. r²SCAN in our DFT code at 500 eV (PAW, Γ point, dipole correction) then relaxed it for up to 12 steps, towards 0.12 eV/Å. Atoms tagged 0 stayed where the potentials put them, and those tagged 2 moved as one body. The undoped stacks' and crystalline oxides' values were calculated beforehand in our DFT code, with the same PAW files. A threshold shift is the vacuum step of a blank, which is the same stack with a layer of HfO₂, less this stack's. The learned potential is poor for open 4f shells, so it melted Y in place of Sm, and only the DFT relaxation tells the two apart. There Sm is trivalent, with its 4f electrons held in the core, so their levels are left out of the gap. The blank's layer has as many cations as this one. What HSE06 adds to the blank is taken from a blank with eight. No cell was tested for whether bonds still join the silica to the hafnia.", "check_against_measurements": "At this dose the method failed its check. With La, Al and Y, mean shifts from the blank were 0.165 V off, where predicting no shift gives 0.166, though the three came out in the measured order. From the stack with no layer, which wasn't the check's zero, they were 0.05 V off. The measured values were interpolated or scaled from other doses, and the other elements and quantities are unchecked at this one. No measured shift was compared for Sm.", "limits": "There is no silicon channel, gate metal or fixed charge, and the layer was put at the interface by hand. The potentials have no explicit long-range electrostatics. PET-MAD's energies favour large dipoles more than r²SCAN's do, so it probably exaggerates differences between layers. The slab's free faces can set its gap. The melt's height is fixed by an assumed volume for each oxide, which the added thickness mostly repeats.", "note": "This is one small glass. Its step scatters from glass to glass by 0.6 to 1.2 V, depending on the layer, so only the mean of many is a prediction. A state's shares are as our DFT code divides it among the atoms, and another division would give other shares.", "caution": "Some of these results are doubtful; see the notes after them.", "zero_of_the_shifts": "The blank only adds HfO₂ to HfO₂, which should shift nothing, yet its vacuum step lies 0.21 ± 0.05 V from that of the stack with no layer, for an unknown cause. So the zero of these shifts is unsure by about that much, and those from the blank were mostly more negative than the measured ones.", "threshold_shift_of_all_cells_V": {"mean": -0.344, "standard_error": 0.074, "cells": 128, "mean_from_the_stack_with_no_layer": -0.13}, "r2SCAN": {"vacuum_step_hafnia_less_silica_eV": -2.068, "slab_gap_eV": 4.203, "highest_filled_state_shares": {"Si": 0.03, "O": 0.96, "Hf": 0.0, "Sm": 0.01}, "lowest_empty_state_shares": {"Si": 0.0, "O": 0.41, "Hf": 0.57, "Sm": 0.01}, "threshold_shift_V": 1.001, "largest_force_left_eV_per_angstrom": 0.091, "dopants": {"Sm": {"effective_coordination_number": 5.9, "oxygen_bond_angstrom": 2.345, "share_of_its_oxygens_on_Si": 0.52, "share_of_its_oxygens_on_Hf": 0.71}}, "Si_O_Si_bridges": 40, "oxygens_on_one_Si": 16, "O_O_bonds": 0}, "structure_from_the_learned_potentials": {"cell_angstrom": [10.5, 10.5, 28.0], "elements": "Si Si Si O O Si O Si O O O O O Si O Si O Si O O O Si O O Si O O O O O Si Si Si O Si Si O Si O O O O Si O Si O O O O O Si Si O O O Si Si O O O Si O O Si O O O O O O O O Hf O O O Hf O O O O O O O O O O O Hf Hf O O O O Hf O Hf Hf Hf Hf Hf O O O O Hf O Hf O Hf Hf O O O O Hf O O Hf O Hf Hf Hf O O Hf Hf O Hf Hf O O O O Hf O O O O O O O O O O Sm O Sm O O O Sm Sm O", "tags": "1000001001111010101000100000111111001100000110100011111111101111011010001222122122122221111112211121212112121222112111222112211122122121112212211111111111", "positions_angstrom": [[2.588, 3.209, 15.436], [4.351, 6.326, 8.822], [2.448, 8.462, 7.973], [2.838, 4.144, 6.133], [7.627, 9.33, 5.275], [5.653, 1.527, 7.722], [5.254, 0.667, 8.975], [7.677, 0.293, 5.97], [6.146, 0.677, 6.403], [0.267, 2.724, 10.139], [1.532, 8.4, 11.925], [3.996, 6.161, 10.397], [4.084, 3.915, 12.143], [7.079, 5.138, 6.075], [6.769, 5.213, 15.136], [1.261, 4.443, 6.383], [2.276, 4.184, 10.444], [0.442, 7.311, 6.324], [4.082, 7.976, 12.675], [1.574, 8.473, 6.59], [0.241, 3.421, 5.582], [9.214, 2.897, 5.898], [0.91, 3.047, 12.832], [8.537, 1.519, 5.239], [8.112, 7.9, 5.905], [5.745, 7.101, 8.664], [7.882, 7.853, 7.526], [10.353, 6.924, 7.774], [8.87, 1.089, 9.729], [3.229, 10.497, 13.004], [9.876, 6.802, 9.382], [0.79, 8.941, 10.613], [2.534, 7.546, 12.885], [0.102, 5.521, 10.063], [7.291, 6.694, 8.515], [4.309, 4.074, 6.811], [7.839, 6.835, 16.778], [6.539, 6.639, 15.764], [3.362, 9.729, 8.321], [4.557, 2.524, 7.124], [8.149, 4.062, 5.514], [8.451, 0.153, 7.387], [8.473, 1.536, 8.256], [9.925, 8.138, 10.324], [3.903, 0.089, 9.589], [7.405, 5.312, 7.667], [1.598, 8.406, 9.332], [3.285, 7.091, 7.887], [7.002, 2.208, 8.326], [9.685, 7.836, 5.471], [0.079, 3.435, 14.146], [10.081, 1.35, 10.726], [8.295, 6.485, 9.712], [2.651, 3.088, 17.091], [0.576, 0.051, 10.705], [9.581, 0.766, 13.721], [4.45, 9.524, 12.38], [2.972, 1.237, 10.152], [5.795, 9.944, 13.113], [4.376, 4.826, 8.246], [3.282, 5.095, 11.407], [1.253, 4.036, 15.151], [9.362, 4.423, 14.444], [0.871, 4.168, 9.615], [0.984, 4.418, 8.002], [4.418, 9.622, 10.779], [6.249, 7.962, 14.969], [9.368, 2.627, 7.496], [9.435, 1.348, 12.213], [7.318, 6.586, 5.341], [1.026, 5.926, 5.745], [5.529, 4.662, 5.886], [9.238, 8.296, 17.482], [3.807, 6.456, 20.939], [6.295, 1.21, 22.698], [3.808, 9.956, 20.94], [6.707, 2.934, 18.595], [6.337, 6.457, 20.741], [1.09, 6.452, 20.762], [2.609, 1.655, 14.977], [6.294, 4.708, 22.695], [3.495, 1.202, 22.759], [10.358, 2.898, 17.23], [8.734, 8.204, 22.761], [1.049, 4.703, 22.718], [6.294, 8.213, 22.691], [9.064, 2.949, 20.946], [2.217, 8.096, 14.386], [6.581, 9.943, 18.604], [3.917, 4.755, 17.491], [5.292, 9.657, 17.019], [0.009, 4.747, 19.106], [5.289, 1.135, 19.01], [6.336, 9.963, 20.737], [2.346, 6.454, 22.342], [7.885, 9.903, 16.884], [1.248, 6.396, 18.629], [1.229, 2.984, 18.68], [10.182, 1.201, 21.241], [9.198, 1.241, 17.287], [7.587, 9.954, 22.326], [3.952, 4.072, 15.27], [1.091, 9.954, 20.76], [5.202, 4.86, 19.095], [2.488, 4.694, 18.914], [2.346, 2.952, 22.341], [7.702, 4.731, 18.485], [10.179, 4.701, 21.244], [7.803, 1.182, 18.765], [7.587, 6.454, 22.328], [2.346, 9.954, 22.342], [9.064, 9.952, 20.944], [10.43, 8.246, 19.115], [5.356, 6.484, 16.985], [6.339, 2.952, 20.738], [1.307, 10.021, 18.629], [2.44, 8.292, 18.837], [10.398, 1.16, 19.082], [7.587, 2.951, 22.327], [3.494, 8.204, 22.758], [4.926, 4.706, 21.222], [3.846, 8.169, 17.447], [6.665, 6.437, 18.713], [1.091, 2.948, 20.759], [3.81, 2.955, 20.942], [2.063, 10.073, 14.628], [6.503, 9.986, 14.974], [2.804, 6.443, 17.123], [4.924, 8.207, 21.22], [4.927, 1.206, 21.221], [10.439, 9.983, 17.07], [1.05, 8.205, 22.718], [8.733, 4.701, 22.759], [10.405, 6.645, 17.1], [10.18, 8.204, 21.244], [2.408, 1.161, 18.689], [5.168, 8.14, 19.063], [7.761, 8.209, 18.908], [1.051, 1.205, 22.718], [8.737, 1.2, 22.76], [2.442, 5.98, 12.505], [9.064, 6.453, 20.949], [3.493, 4.705, 22.756], [2.681, 9.76, 16.65], [7.783, 2.702, 16.693], [9.159, 4.738, 16.607], [0.281, 10.199, 13.886], [2.719, 2.225, 11.985], [8.199, 0.195, 14.282], [5.284, 3.139, 17.211], [9.986, 1.965, 14.758], [6.097, 3.182, 15.135], [4.048, 1.125, 17.136], [5.459, 1.135, 15.318]]}, "structure_after_r2SCAN": {"cell_angstrom": [10.5, 10.5, 28.0], "elements": "Si Si Si O O Si O Si O O O O O Si O Si O Si O O O Si O O Si O O O O O Si Si Si O Si Si O Si O O O O Si O Si O O O O O Si Si O O O Si Si O O O Si O O Si O O O O O O O O Hf O O O Hf O O O O O O O O O O O Hf Hf O O O O Hf O Hf Hf Hf Hf Hf O O O O Hf O Hf O Hf Hf O O O O Hf O O Hf O Hf Hf Hf O O Hf Hf O Hf Hf O O O O Hf O O O O O O O O O O Sm O Sm O O O Sm Sm O", "tags": "1000001001111010101000100000111111001100000110100011111111101111011010001222122122122221111112211121212112121222112111222112211122122121112212211111111111", "positions_angstrom": [[2.632, 3.638, 15.286], [4.351, 6.326, 8.822], [2.448, 8.462, 7.973], [2.838, 4.144, 6.133], [7.627, 9.33, 5.275], [5.653, 1.527, 7.722], [5.28, 0.64, 8.97], [7.677, 0.293, 5.97], [6.146, 0.677, 6.403], [0.356, 2.77, 10.098], [1.569, 8.509, 11.916], [4.021, 6.25, 10.408], [4.135, 4.076, 12.193], [7.079, 5.138, 6.075], [7.006, 5.688, 15.115], [1.261, 4.443, 6.383], [2.312, 4.31, 10.468], [0.442, 7.311, 6.324], [4.12, 8.125, 12.795], [1.574, 8.473, 6.59], [0.241, 3.421, 5.582], [9.214, 2.897, 5.898], [0.922, 3.275, 12.731], [8.537, 1.519, 5.239], [8.112, 7.9, 5.905], [5.745, 7.101, 8.664], [7.882, 7.853, 7.526], [10.353, 6.924, 7.774], [8.9, 1.133, 9.727], [3.285, 10.622, 13.064], [9.878, 6.837, 9.381], [0.793, 8.988, 10.599], [2.551, 7.708, 12.929], [0.122, 5.569, 10.074], [7.291, 6.694, 8.515], [4.309, 4.074, 6.811], [7.961, 7.377, 16.697], [6.663, 7.102, 15.712], [3.362, 9.729, 8.321], [4.557, 2.524, 7.124], [8.149, 4.062, 5.514], [8.451, 0.153, 7.387], [8.473, 1.536, 8.256], [9.928, 8.178, 10.326], [3.898, 0.119, 9.565], [7.405, 5.312, 7.667], [1.597, 8.415, 9.332], [3.285, 7.091, 7.887], [7.002, 2.208, 8.326], [9.685, 7.836, 5.471], [0.1, 3.689, 14.021], [10.136, 1.424, 10.676], [8.302, 6.503, 9.709], [2.716, 3.571, 16.946], [0.592, 0.101, 10.692], [9.667, 1.021, 13.666], [4.484, 9.651, 12.394], [2.999, 1.314, 10.078], [5.837, 10.204, 13.019], [4.376, 4.826, 8.246], [3.299, 5.23, 11.446], [1.242, 4.401, 15.002], [9.319, 4.612, 14.211], [0.916, 4.236, 9.616], [0.984, 4.418, 8.002], [4.343, 9.67, 10.8], [6.277, 8.362, 14.876], [9.368, 2.627, 7.496], [9.502, 1.562, 12.158], [7.318, 6.586, 5.341], [1.026, 5.926, 5.745], [5.529, 4.662, 5.886], [9.394, 8.784, 17.396], [3.975, 6.939, 20.841], [6.462, 1.693, 22.6], [3.975, 10.439, 20.842], [6.836, 3.413, 18.449], [6.505, 6.94, 20.643], [1.258, 6.935, 20.664], [2.666, 2.068, 14.83], [6.461, 5.191, 22.597], [3.663, 1.685, 22.661], [10.477, 3.361, 17.139], [8.902, 8.687, 22.663], [1.217, 5.186, 22.62], [6.462, 8.696, 22.593], [9.232, 3.432, 20.849], [2.17, 8.335, 14.397], [6.752, 10.432, 18.511], [4.043, 5.201, 17.37], [5.462, 10.098, 16.913], [0.162, 5.233, 19.013], [5.452, 1.622, 18.901], [6.504, 10.446, 20.639], [2.514, 6.936, 22.244], [8.041, 10.38, 16.809], [1.399, 6.865, 18.531], [1.353, 3.448, 18.575], [10.349, 1.684, 21.143], [9.329, 1.706, 17.162], [7.755, 10.437, 22.228], [3.991, 4.522, 15.125], [1.259, 10.437, 20.663], [5.342, 5.317, 18.991], [2.636, 5.142, 18.804], [2.514, 3.435, 22.243], [7.84, 5.208, 18.37], [10.346, 5.184, 21.146], [7.955, 1.671, 18.669], [7.755, 6.937, 22.23], [2.514, 10.436, 22.244], [9.231, 10.435, 20.847], [10.591, 8.74, 19.02], [5.497, 6.913, 16.917], [6.506, 3.435, 20.641], [1.46, 10.491, 18.539], [2.609, 8.76, 18.787], [10.541, 1.61, 18.978], [7.754, 3.434, 22.23], [3.662, 8.686, 22.66], [5.093, 5.189, 21.124], [4.006, 8.614, 17.4], [6.825, 6.91, 18.631], [1.259, 3.431, 20.661], [3.977, 3.438, 20.845], [2.087, 10.304, 14.642], [6.563, 10.369, 14.873], [2.95, 6.915, 17.049], [5.092, 8.69, 21.122], [5.094, 1.689, 21.123], [10.623, 10.447, 16.936], [1.218, 8.688, 22.621], [8.901, 5.184, 22.661], [10.564, 7.149, 17.001], [10.348, 8.687, 21.146], [2.54, 1.64, 18.599], [5.335, 8.611, 18.977], [7.927, 8.695, 18.841], [1.218, 1.688, 22.62], [8.904, 1.683, 22.662], [2.482, 6.134, 12.551], [9.232, 6.936, 20.851], [3.661, 5.188, 22.658], [2.823, 10.158, 16.591], [7.892, 3.133, 16.571], [9.263, 5.214, 16.402], [0.359, 10.457, 13.801], [2.769, 2.305, 11.998], [8.277, 0.466, 14.19], [5.425, 3.638, 17.039], [10.069, 2.218, 14.726], [6.216, 3.655, 14.814], [4.18, 1.609, 16.975], [5.579, 1.562, 15.113]]}, "notes_on_the_results": {"known_limit": "Where our DFT code holds a lanthanide's 4f shell in the core, it uses pslibrary's PAW files with an added f projector. That projector was set by agreement with VASP, so a repeat in VASP isn't wholly independent. "}, "run_times": ["melt and quench of 2 cells with the learned potential PET-MAD, 64 runs (154 atoms): 2,962 to 6,970 s each on 4 vCPUs (AMD EPYC).", "r²SCAN relaxation in our DFT code, 128 runs (154 atoms): 125 to 928 s each on 16 vCPUs (AMD EPYC, Intel Xeon).", "HSE06 single point in our DFT code, 4 runs (154 atoms): 391 to 704 s each on 16 vCPUs (AMD EPYC, Intel Xeon)."]}